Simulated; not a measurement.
{"formula": "BaMgAsF", "space_group": "P4/nmm", "property": "infrared spectrum", "method": {"name": "r²SCAN, from the harmonic vibrations at Γ and the Born charges", "program": "dft", "known_error": "In our tests of r²SCAN on 200 measured infrared and Raman lines of 41 crystals, half of the frequencies were within 1.6% and nine in ten within 7%, soft ones worst, but no intensity was compared with a measurement."}, "notes": ["By symmetry, the optical modes are 2A1g + 2B1g + 4Eg, seen in Raman spectra alone; and 3A2u + 3Eu, seen in infrared spectra alone.", "Only a few kinds of bond are examined in naming a mode's motion, so it may also stretch others.", "The lines are at their harmonic, transverse frequencies. Stability away from Γ wasn't calculated. Intensities are areas, averaged over directions and for a mole of the formula as it's written. A relative one has the largest as 100, and is null where symmetry forbids the line. Brackets give the direction of the field that is absorbed. Only the main shares of the kinetic energy are given.", "The remaining notes are on the crystal's structure and ground state.", "The gap in r²SCAN is typically 20 to 30% too narrow, by our tests."], "caution": "Some of these results are doubtful; see the notes after them.", "values": {"infrared_active_lines": 6, "strongest_line_cm-1": 232, "its_intensity_km_per_mol": 429, "total_intensity_km_per_mol": 1248, "highest_polar_longitudinal_frequency_cm-1": 331, "lines": [{"frequency_cm-1": 66, "symmetry": "Eu (⊥ c)", "relative_intensity": 12, "raman_active": false, "kinetic_energy": "As 45%, Ba 35%, Mg 16%"}, {"frequency_cm-1": 82, "symmetry": "Eg", "relative_intensity": null, "raman_active": true, "kinetic_energy": "Ba 97%"}, {"frequency_cm-1": 85, "symmetry": "A2u (∥ c)", "relative_intensity": 17, "raman_active": false, "kinetic_energy": "As 53%, Ba 40%"}, {"frequency_cm-1": 123, "symmetry": "A1g", "relative_intensity": null, "raman_active": true, "kinetic_energy": "Ba 86%"}, {"frequency_cm-1": 135, "symmetry": "Eg", "relative_intensity": null, "raman_active": true, "kinetic_energy": "As 95%"}, {"frequency_cm-1": 165, "symmetry": "A1g", "relative_intensity": null, "raman_active": true, "kinetic_energy": "As 86%"}, {"frequency_cm-1": 200, "symmetry": "Eu (⊥ c)", "relative_intensity": 78, "raman_active": false, "kinetic_energy": "F 89%", "motion": "stretches Ba–F"}, {"frequency_cm-1": 202, "symmetry": "B1g", "relative_intensity": null, "raman_active": true, "kinetic_energy": "F 99%", "motion": "stretches Ba–F"}, {"frequency_cm-1": 215, "symmetry": "B1g", "relative_intensity": null, "raman_active": true, "kinetic_energy": "Mg 99%", "motion": "stretches Mg–As"}, {"frequency_cm-1": 232, "symmetry": "Eu (⊥ c)", "relative_intensity": 100, "raman_active": false, "kinetic_energy": "Mg 74%, As 25%", "motion": "stretches Mg–As"}, {"frequency_cm-1": 243, "symmetry": "Eg", "relative_intensity": null, "raman_active": true, "kinetic_energy": "F 98%", "motion": "stretches Ba–F"}, {"frequency_cm-1": 243, "symmetry": "A2u (∥ c)", "relative_intensity": 83, "raman_active": false, "kinetic_energy": "F 82%", "motion": "stretches Ba–F"}, {"frequency_cm-1": 298, "symmetry": "Eg", "relative_intensity": null, "raman_active": true, "kinetic_energy": "Mg 96%", "motion": "stretches Mg–As"}, {"frequency_cm-1": 321, "symmetry": "A2u (∥ c)", "relative_intensity": 0, "raman_active": false, "kinetic_energy": "Mg 69%, As 18%", "motion": "stretches Mg–As"}]}, "structure": {"origin_choice": 2, "cell": {"a": 4.397, "c": 9.608}, "sites": [["Ba", "2c", 0.25, 0.25, 0.346], ["Mg", "2a", 0.75, 0.25, 0], ["As", "2c", 0.25, 0.25, 0.8401], ["F", "2b", 0.75, 0.25, 0.5]], "relaxed_in": "r²SCAN", "starting_structure": "a calculated one, made by putting other elements into a structure from the Materials Project or the Crystallography Open Database and relaxing it with the learned potential PET-OMat"}, "ground_state": {"method": "r²SCAN", "program": "dft", "energy_above_hull_meV_per_atom": 0, "magnetic_order": "none"}, "notes_on_the_results": {"notes": ["The second strongest line, at 243 cm⁻¹, is 83% as strong as the strongest, so a small error could make them change places.", "The Born charges, as means over directions and each element's atoms, are 2.97 for Ba, 1.37 for Mg, −2.56 for As and −1.78 for F. A line's dipole needn't follow from the mean Born charges, since their principal values run from 0.57 to 1.78 for Mg, from −3.02 to −1.64 for As and from −2.41 to −1.47 for F."]}, "run_times": {"this_property": ["r²SCAN DFPT Γ-point phonons, permittivity and Born charges with their ground state (8 atoms, 72 k-points, further k-points of its own for the field's response): 32 s on 16 vCPUs (AMD EPYC)."]}}